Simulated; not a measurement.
{"formula": "Na3CuSb3", "space_group": "C2/m", "property": "Bader charges", "method": {"name": "r²SCAN+rVV10, with Bader's analysis of the density", "program": "our DFT code", "known_error": "In our tests on over 100 crystals, our DFT code's and VASP's mean charges of an element differed by 0.01 e in the median, and by about 0.3 e at most, in perchlorates, where our DFT code's match a calculation with all the electrons."}, "notes": ["Sites are numbered by element in the order of the structure's list, and are given only where an element's atoms differ by 0.05 e or more.", "A Bader charge is not an oxidation state: in a salt it's usually smaller, and in an alloy it also counts how the atoms share the space.", "Our own script averages the atoms' charges, and gives any maximum of the density on a bond between two like atoms of a non-metal or metalloid to those atoms.", "Electrons between the atoms, as in an electride, count as an atom's unless the density has a maximum there.", "The values leave out spin–orbit coupling."], "values": {"mean_charges_e": {"Na": 0.82, "Cu": -0.14, "Sb": -0.78}, "charges_of_unlike_sites_e": {"Sb1": -0.6, "Sb2": -0.79, "Sb3": -0.95}, "mean_basin_volumes_Å3": {"Na": 10.0, "Cu": 19.8, "Sb": 42.9}}, "structure": {"cell": {"a": 11.144, "b": 4.638, "c": 14.754, "beta": 110.53}, "sites": [["Na", "4i", 0.0237, 0, 0.3814], ["Na", "4i", 0.0906, 0, 0.9136], ["Na", "4i", 0.2494, 0, 0.233], ["Cu", "4i", 0.256, 0, 0.5974], ["Sb", "4i", 0.3617, 0, 0.4582], ["Sb", "4i", 0.3803, 0, 0.9222], ["Sb", "4i", 0.4538, 0, 0.7564]], "relaxed_in": "r²SCAN+rVV10", "starting_structure": "a calculated one from the Alexandria database"}, "ground_state": {"method": "r²SCAN+rVV10", "program": "our DFT code", "energy_above_hull_meV_per_atom": 28, "magnetic_order": "none"}, "run_times": {"this_property": ["Our DFT code, r²SCAN+rVV10 single point with Bader charges (14 atoms, 288 k-points): 49 s on 16 vCPUs (Intel Xeon)."]}}